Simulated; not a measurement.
{"formula": "NbO2Br", "space_group": "Pnma", "property": "relaxed structure and formation energy", "method": {"name": "r²SCAN+rVV10", "program": "dft", "known_error": "On layered crystals in our tests, it missed measured formation enthalpies by 0.08 eV per atom and volumes by 1.9% on average. Its competing phases and elements may have used any of our builds. Put on one zero, their energies agreed within 0.13 meV per atom in nine of ten, but about one magnetic run in fifty ended in another state."}, "notes": ["The hull is built from a list of measured and predicted phases of these elements, in the same method. Most of those were relaxed by a learned potential and then loosely by DFT, which in a few left the potential's cell as it was.", "In our tests the cohesive energies of 22 transition metals missed by 0.4 eV per atom on average, and a compound carries its elements' errors in proportion.", "A label such as O1 counts that element's sites, in the structure's order.", "The formation energy is relative to bcc Nb, O₂ molecules and solid Br₂.", "Our list of phases has no other structure of this formula, so none was compared.", "The gap in r²SCAN+rVV10 is typically 20 to 30% too narrow, by our tests."], "values": {"formation_energy_eV_per_atom": -2.374, "energy_above_hull_meV_per_atom": 0, "cohesive_energy_eV_per_atom": 5.86, "band_gap_eV": 1.97, "gap_is_direct": false, "least_direct_gap_eV": 2.08, "density_g_per_cm3": 4.91, "volume_Å3_per_atom": 17.3, "magnetic_order": "none", "dimensions_of_bonding": 2, "is_polar": false, "nearest_neighbours_Å": {"Nb–O": 1.8, "Nb–Br": 2.76}, "neighbours": {"Nb": "5 O at 1.80 to 2.10 Å and 2 Br at 2.76 Å [distorted NbO₅Br₂ pentagonal bipyramid]", "O1": "2 Nb at 1.80 and 2.10 Å (171° apart)", "O2": "3 Nb (2 at 2.00 and 1 at 2.08 Å)", "Br": "2 Nb at 2.76 Å (83° apart)"}, "shortest_distances_of_other_pairs_Å": {"Nb–Nb": 3.4}, "lowest_mixture_of_other_formulas": [{"formula": "Nb2O5", "space_group": "C2/c", "share_of_atoms": 0.583, "formation_energy_eV_per_atom": -2.932, "structure_is_from": "the Materials Project"}, {"formula": "NbOBr3", "space_group": "P-42_1m", "share_of_atoms": 0.417, "formation_energy_eV_per_atom": -1.568, "structure_is_from": "the Materials Project"}], "energy_above_that_mixture_meV_per_atom": -11}, "structure": {"cell": {"a": 19.38, "b": 3.678, "c": 3.883}, "sites": [["Nb", "4c", 0.0734, 0.25, 0.0374], ["O", "4c", 0.0814, 0.25, 0.4982], ["O", "4c", 0.4663, 0.25, 0.4846], ["Br", "4c", 0.3205, 0.25, 0.4943]], "relaxed_in": "r²SCAN+rVV10", "before_relaxation": {"source": "a calculated one, made by putting other elements into a structure from the Materials Project or the Crystallography Open Database and relaxing it with the learned potential PET-OMat", "space_group": "Pnma", "cell": {"a": 21.406, "b": 3.748, "c": 3.972}, "sites": [["Nb", "4c", 0.0674, 0.25, 0.0433], ["O", "4c", 0.0744, 0.25, 0.4989], ["O", "4c", 0.4694, 0.25, 0.49], ["Br", "4c", 0.3364, 0.25, 0.4946]]}}, "notes_on_the_results": {"notes": ["DFT reaches this structure both by itself and after a learned potential has taken the relaxation's first steps. No distortion of lower symmetry was looked for, except any that an order of spins or orbitals brings, so the crystal may be unstable against one.", "Through its 5 O and 2 Br, Nb shares edges with 4 Nb, and corners with 2 Nb.", "The strongest bonds, judged by their lengths, form layers, and the shortest contact between those is Br–Br at 3.82 Å.", "No moments survive from a start with parallel spins.", "The band gap is indirect, from a point near k = (0, 0.33, 0) to Γ. The least direct gap lies at Γ. Here k is in the reciprocal axes of the conventional cell."]}, "run_times": {"relaxation_and_ground_state": ["The learned potential PET-MAD, first guess at the structure, which DFT may not use (16 atoms): 26 s on 4 vCPUs (AMD EPYC).", "r²SCAN+rVV10 single point, 2 runs (16 atoms, 30 k-points, spin-polarised): 16 to 21 s each on 4 vCPUs (Intel Xeon).", "r²SCAN+rVV10 relaxation, 2 runs (16 atoms): 10 s (30 k-points, 8 steps) and 16 s (160 k-points, 2 steps) on 16 vCPUs (Intel Xeon).", "r²SCAN+rVV10 relaxation, 2 runs (16 atoms, 24 k-points): 10 s (4 steps) and 12 s (7 steps) on 4 vCPUs (AMD EPYC).", "r²SCAN+rVV10 single point with band energies (16 atoms, 30 k-points, bands at 66 k-points): 9 s on 16 vCPUs (Intel Xeon).", "r²SCAN+rVV10 single point with band energies (16 atoms, 30 k-points, bands at 12 k-points): 11 s on 4 vCPUs (Intel Xeon).", "Together these used 16 vCPU-minutes."]}}